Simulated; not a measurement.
{"formula": "C5H5ClN2", "space_group": "P2_1/c", "property": "refractive index and optical absorption", "method": {"name": "r²SCAN+rVV10 by independent particles, moved to HSE06's gap, without excitons, local fields, phonons or spin–orbit coupling", "program": "dft", "known_error": "In our tests on three crystals of molecules or rare-gas atoms the refractive index was 6 to 9% too high, partly because their relaxed cells are denser than the measured ones."}, "notes": ["Local fields, which are strong in a molecule or a molecular ion, would lower the index most along its bonds, and can halve the birefringence.", "The onsets rest on HSE06's gap, which is too narrow in such crystals, and leave out excitons, which lower a real edge and so take back much of that error, or reverse it. In our two tests, that gap lay 0.3 and 0.4 eV above the measured edge of absorption.", "The remaining notes are on the crystal's structure and ground state.", "In a crystal of molecules, the gap in r²SCAN+rVV10 was typically 35 to 45% narrower than by G₀W₀ in our tests."], "structure": {"cell": {"a": 13.205, "b": 5.743, "c": 7.011, "beta": 103.87}, "sites": [["C", "4e", 0.1489, 0.1459, 0.469], ["C", "4e", 0.2208, 0.7046, 0.0973], ["C", "4e", 0.2466, 0.2219, 0.4447], ["C", "4e", 0.3187, 0.6403, 0.0772], ["C", "4e", 0.332, 0.0789, 0.5009], ["H", "4e", -0.0067, 0.2164, 0.4306], ["H", "4e", 0.065, 0.0747, 0.8376], ["H", "4e", 0.2081, 0.6261, 0.6567], ["H", "4e", 0.2545, 0.1071, 0.8851], ["H", "4e", 0.4078, 0.1348, 0.4851], ["N", "4e", 0.0638, 0.2146, 0.9239], ["N", "4e", 0.1375, 0.5651, 0.0456], ["Cl", "4e", 0.4228, 0.6676, 0.6387]], "relaxed_in": "r²SCAN+rVV10", "starting_structure": "a measured one from the Crystallography Open Database"}, "values": {"refractive_index_at_long_wavelengths": 1.85, "electronic_permittivity": 3.41, "refractive_index_at_589_nm": 1.91, "refractive_index_at_589_nm_by_polarisation": {"at 7° from c": 1.64, "along b": 1.98, "nearly perpendicular to the bc plane": 2.07}, "birefringence_at_long_wavelengths": 0.379, "birefringence_at_589_nm": 0.425, "abbe_number": 19, "onset_of_direct_absorption_at_1_per_μm_eV": 3.95, "onset_above_band_gap_eV": 0.12, "onset_of_direct_absorption_at_10_per_μm_eV": 4.01, "direct_absorption_at_589_nm_per_μm": 0, "efficiency_of_an_ideal_solar_cell_0.5_μm_thick_by_direct_absorption_percent": 0.1}, "ground_state": {"method": "r²SCAN+rVV10", "program": "dft", "energy_above_hull_meV_per_atom": 272, "magnetic_order": "none"}, "notes_on_the_results": {"notes": ["Every transition is moved up by 0.80 eV, which makes the least direct gap 3.85 eV, as in HSE06. The band gap in HSE06 is 3.82 eV, and without phonons nothing is absorbed between the two.", "The transition across r²SCAN+rVV10's least direct gap, at Γ, is forbidden or nearly so: its Kane energy 2|p|²/m is under 0.01 eV. The first transition at that point whose mean Kane energy is 1 eV or more lies 1.29 eV higher.", "Some polarisation reaches 1 per μm at 3.93 eV, and at 4.08 eV all of them do, a spread of 0.15 eV. The first polarisation lies along b and the last nearly perpendicular to the bc plane, 90° apart.", "Up to 11 eV, the mean ε₂, smoothed by 0.1 eV, has 6 peaks, of which the lowest in energy and the most prominent are 2.7 at 4.2 eV, 6.4 at 5.3 eV, 2.4 at 6.5 eV and 2.3 at 7.3 eV."]}, "run_times": {"this_property": ["HSE06 single point with band energies (52 atoms, 12 k-points, bands at 7 k-points): 47 s on 16 vCPUs (Intel Xeon).", "r²SCAN+rVV10 single point with independent-particle optics (52 atoms, 36 k-points, 18-point k-mesh for the optics, 210 bands, k·p interpolation between the k-points): 14 s on 16 vCPUs (AMD EPYC).", "r²SCAN+rVV10 single point with independent-particle optics (52 atoms, 36 k-points, 1 k-point for the optics, 73 empty bands): 10 s on 16 vCPUs (AMD EPYC).", "Together these used 19 vCPU-minutes."]}}